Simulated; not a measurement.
{"formula": "Sr3Mg2Cu2As4", "space_group": "P-3m1", "property": "point defect", "of": {"defect": "Cu vacancy"}, "method": {"name": "r²SCAN supercell at one k-point, searched from several starting structures in PBEsol, corrected for its size, and set against HSE06's band edges", "program": "VASP 6.6.1, with our DFT code for the band edges and the permittivity, and pydefect 0.10.1 for the correction"}, "notes": ["Charges from +1 to −1 were calculated, in a supercell of 77 atoms whose images lie 11.4 Å apart. There, at one mean-value k-point, away from Γ, VASP relaxed six defect structures with PBEsol, and then, with r²SCAN, the best at each charge that the defect held. A relaxation stops, often at its first step in the second functional, once it is predicted to gain under 4 meV more in the first or 8 meV in the second, and that gain is counted. One that runs out of steps may have up to 50 meV left. The size correction (after Kumagai and Oba) uses a static permittivity of 15.8 to 16.1 by axis."], "caution": "Some of these results are doubtful; see the notes after them.", "values": {"host_band_gap_eV": 1.0, "stable_charges": [0, -1], "transition_levels": [{"charges": "0/-1", "above_valence_band_eV": 0.02, "below_conduction_band_eV": 0.98, "kind": "shallow acceptor"}], "formation_energy_with_fermi_level_at_valence_band_top_eV": {"0": 0.15, "-1": 0.17}, "formation_energy_with_fermi_level_in_mid_gap_eV": -0.33, "growth_for_these_energies": {"favours_the_defect": "most", "chemical_potentials_from_elements_at_0_K_eV": {"Cu": -0.25}, "in_equilibrium_with": ["the phases into which the crystal would decompose, in its place", "solid SrCuAs from the Materials Project", "solid SrAs from the Materials Project"]}, "opposite_growth": {"chemical_potentials_from_elements_at_0_K_eV": {"Cu": 0.0}, "in_equilibrium_with": ["the phases into which the crystal would decompose, in its place", "elemental Cu"], "adds_to_formation_energy_eV": 0.25}}, "structure": {"cell": {"a": 4.317, "c": 15.979}, "sites": [["Sr", "1a", 0, 0, 0], ["Sr", "2c", 0, 0, 0.265], ["Mg", "2d", "1/3", "2/3", 0.4405], ["Cu", "2d", "1/3", "2/3", 0.867], ["As", "2d", "1/3", "2/3", 0.1325], ["As", "2d", "1/3", "2/3", 0.6113]], "relaxed_in": "r²SCAN", "starting_structure": "a calculated one from the Alexandria database"}, "ground_state": {"method": "r²SCAN", "program": "our DFT code", "energy_above_hull_meV_per_atom": 7, "magnetic_order": "none"}, "notes_on_the_results": {"notes": ["Aligned by the mean electrostatic potential, HSE06's valence-band top lies 0.31 eV below r²SCAN's, and its conduction-band bottom 0.11 eV above r²SCAN's, whose gap is 0.58 eV with the supercell's settings. Unless it is said below, a deep level stays put while those edges move, so its depth changes by that edge's shift.", "The level (0/−1) is shallow: no deeper state of its hole was found by a search that began in PBEsol, and a hydrogen-like model with a calculated band mass of 0.3 free-electron masses binds it by roughly 0.016 eV.", "At a charge of −1, its 3 nearest As (at first 2.49 Å away) move about 0.1 Å outwards.", "These energies put the crystal 7 meV per atom above its competing phases of other formulas, which is within the functional's error, so it is taken as level with them, which narrows the chemical potentials' range or fixes them.", "With the Fermi level at the valence-band top, the formation energy is 0.76 eV at a charge of +1. By these runs that charge is never stable, and in a larger cell the defect may not keep it.", "With the Fermi level less than 0.83 eV below the conduction-band bottom its energy is below zero, so it would form until it had pushed the Fermi level back.", "The remaining notes are on the crystal's structure and ground state.", "At its size, the gap in r²SCAN is typically 20 to 40% too narrow, by our tests, and can be under half the real one."], "on_the_method": {"known_error": "This sort of defect wasn't checked systematically, but donors' levels deeper than 0.1 eV were 0.4 eV from measured ones on average, and anion vacancies' 0.6 eV; formation energies were 0.5 eV off for Schottky and Frenkel pairs, nearly all in halides, and a like calculation of neutral oxygen vacancies was 0.8 eV off."}}, "run_times": {"this_property": ["Our DFT code, r²SCAN single point (11 atoms, 54 k-points): 9 s on 4 vCPUs (AMD EPYC).", "Our DFT code, HSE06 single point with band energies, 2 runs (11 atoms, 98 k-points, bands at 1 k-point): 71 to 73 s each on 16 vCPUs (AMD EPYC).", "Our DFT code, r²SCAN single point with band energies (11 atoms, 98 k-points, bands at 4 k-points): 9 s on 4 vCPUs (AMD EPYC).", "Our DFT code, r²SCAN DFPT Γ-point phonons, permittivity and Born charges with their ground state (11 atoms, 98 k-points, 242-point k-mesh for the density and further k-points of its own for the field's response): 2.4 min on 16 vCPUs (AMD EPYC).", "pydefect, finite-size charge corrections, 7 runs: 2 to 3 s each on 4 vCPUs (AMD EPYC), summing to 19 s.", "Its runs, timed or not, include those on the perfect crystal, and any on an element, but not those behind its hull of competing phases."]}}